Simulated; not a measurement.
{"what": "the O 1s, Hf 4f and Si 2p XPS lines at a defect", "defect": "interstitial H", "place": "0.1 Å into the amorphous Hf₀.₅Zr₀.₅O₂ from interface 1, amorphous Hf₀.₅Zr₀.₅O₂ under amorphous SiO₂", "stack": "amorphous Hf₀.₅Zr₀.₅O₂ on amorphous SiO₂", "series": ["XPS lines: interstitial H beside site 222 in a stack of amorphous HfO₂ on amorphous SiO₂, and in stacks of the same bonding, by the share of Zr among Hf and Zr"], "model": "The clean cell has 225 atoms and is 11.0 × 11.0 Å in the plane. It repeats 12 Å of amorphous Hf₀.₅Zr₀.₅O₂ and 12 Å of amorphous SiO₂, with no vacuum. The periodic stack has 12 Å of amorphous Hf₀.₅Zr₀.₅O₂ and 12 Å of amorphous SiO₂, with two abrupt interfaces and no hydrogen. Both glasses were melted and quenched together, with walls to keep their cations from mixing, on the learned potential NEP89, and then annealed on the learned potential PET-MAD, while a restraint kept the layers from polarising along the normal. This one was chosen from 12 that r²SCAN relaxed, by their energies, gaps, built-in fields and odd coordinations. It was made with Hf, of which Zr then replaced half. r²SCAN aged it by keeping whichever of 483 local disturbances lowered it, and relaxed its atoms and its period at a fixed area. It is one model of many possible local structures.", "method": "XPS binding energies by ΔSCF in VASP 6.6.1, with plane waves to 420 eV and PAW potentials, in the screened hybrid HSE06, the meta-GGA r²SCAN and the GGA PBEsol, each self-consistent. A binding energy is the total energy with one core electron taken from one atom, less the ground state's, with the atoms held. The valence electrons relax about the hole. The hole is spherical and has no spin, and the other core electrons are frozen, so there are no multiplets, spin–orbit splittings, satellites or widths. The structures were relaxed beforehand in our DFT code's HSE06. The runs have the one k-point (¼, ¼, ¼). The electron leaves the cell, and the hole's periodic images are removed by this study's own solution of Komsa and Pasquarello's model, with the layers' calculated optical permittivities. That leaves a lone hole at its nearest interface, with the thick layer on each side going on for ever, and with any layer of under 8.5 Å between them as it is. No layer has free carriers. The defect has the lowest form that a search found near its site, from starts that were built by rule or proposed by learned potentials. It's named as it was built, and its bonds show what it became. Only a few of the added and near atoms have a hole. Most near ones were picked for a bond to an added atom or for the largest change of their potential in our DFT code, so they aren't typical. Each charge has the spin that a search for lower electronic states found in our DFT code, and keeps it with the hole. Of the charges that stayed at the defect, those given are up to three that HSE06 has lowest as the Fermi level crosses the gap of amorphous Hf₀.₅Zr₀.₅O₂, with the one at its top, and the neutral one of a bare O vacancy. None under −4 was tried, and those over +4 only for some impurities and added protons. The defect's own images are removed by that model too, with static permittivities, and its cell is lined up with the clean stack at the far atoms. The PAW files are H, Hf_sv_GW, O, Si_GW and Zr_sv. VASP's warning from BRMIX comes once, as a charged cell's run starts from neutral atoms' densities, and is harmless there. Where mixing didn't settle, a run went on by direct minimisation, and any error from FEXCP is that first try's.", "known_errors": "Against measurements, this study's HSE06 values (r²SCAN's at metals) were off on average by 0.32 eV (28.4%) in 55 shifts of atoms at interfaces or defects (with the right sign in 50 of the 51 of 0.3 eV or more), 0.33 eV (12.1%) in 16 shifts between layers (with the right sign in 16 of the 16 of 0.3 eV or more) and 0.42 eV (42% of a typical shift of 1 eV) in 38 lines counted from another element's or from a metal's Fermi level. Our marks are 25% with nine right signs in ten for each of the first two groups, and 0.5 eV for the third. By those, the first misses. Without GeO₂'s values, whose miss led us to change Ge's PAW file, the first group was 0.29 eV (26.6%) off, and the first misses. 49 more measured values have no calculated one. A measured peak's assignment to a bonding is itself often inferred, and some were measured on another shell, as Ga's and Ge's 3d. Of the shifts in the first two groups, O's 12 were 0.50 eV (32.1%) off; Si's 36 were 0.20 eV (10.8%) off. As a test of the frozen core, HSE06's shifts between gas molecules were set against all-electron ΔSCF in PySCF: O 1s was, on average over 15 shifts, 0.02 eV (1%) off; Hf 4f was, on average over 3 shifts, 0.29 eV (21%) too large; Si 2p was, on average over 5 shifts, 0.26 eV (12%) too large. In r²SCAN, a cell of twice the area moved six shifts in three clean stacks by up to 0.04 eV (4% of a shift of 1 eV), and a 4 × 4 mesh of k-points by up to 0.01. A shift between two layers includes this model's interface dipole. Its error can only be judged from the band offsets, which have the functional's own error too. Over this study's defects the size checks average 0.02, 0.03 and 0.07 eV at charges 0, ±1 and ±2 (about 9, 3 and 6% of the initial-state changes), though far-reaching forms have none. At ±3 and ±4, where few have one, the correction for the defect's images averages 0.4 eV (25%). No higher charge has one, so those are the least sure. ", "notes": ["With the defect in charge −1, 12 bonds beyond the defect's own atoms have formed or broken, so the changes include a rearrangement of the stack."], "conventions": "A shift is positive where the binding energy is higher, and counts from a layer's mean line in the clean stack: O 1s and Hf 4f from that of the amorphous Hf₀.₅Zr₀.₅O₂ and Si 2p from that of the amorphous SiO₂. A mean line is that of the layer's regular inner atoms, with their mean initial state and the mean screening of up to three of them. A shift's initial-state part is that of the core's Kohn–Sham level in the ground state, and its final-state part is the rest, which comes from how the hole is screened. Each binding energy is calculated as a difference from the same line in a gas, and put on an absolute scale by the measured O 1s at 539.9 eV in H₂O (as given in Huang, J. Chem. Theory Comput., 20, 7990, 2024) and Si 2p at 107.3 eV in SiH₄ (as given in Ozaki, arXiv:1607.05544, 2016). A shift uses no measured value. The valence edge of amorphous Hf₀.₅Zr₀.₅O₂ is its bulk's, at the layer's middle in the clean stack, in each functional's own bands, and a crystal's includes spin–orbit coupling. Its distance from this cell's last filled level is our DFT code's, with r²SCAN's for PBEsol. A measurement from the Fermi level is higher by that level's height over the edge. An IAO charge is an atom's charge in our DFT code's intrinsic atomic orbitals, in HSE06, without the hole. Atoms keep their numbers in the clean stack. A depth counts from the plane that divides two layers, which an interface's own atoms can lie on either side of. Interface 1 is amorphous Hf₀.₅Zr₀.₅O₂ under amorphous SiO₂. Interface 2 is amorphous Hf₀.₅Zr₀.₅O₂ over amorphous SiO₂. Added atoms follow the last. A change is an atom's binding energy with the defect, less its own in the clean stack. Places in Å count from the defect's centre, with z across the layers. A size check is what a cell of twice the area, relaxed again, would add to a line's initial-state part, going by the potential at that atom in our DFT code's HSE06. The values don't include it.", "mean_lines_of_the_clean_stack": [{"line": "Hf 4f", "layer": "amorphous Hf₀.₅Zr₀.₅O₂", "inner_atoms": 11, "of_which_a_hole_counts_in_the_mean": 3, "shift_eV": "the zero", "Hf 4f binding energy from the valence edge of amorphous Hf₀.₅Zr₀.₅O₂, less that of gaseous HfF₄ from the vacuum, eV": {"HSE06": -11.49, "r²SCAN": -10.7, "PBEsol": -10.43}, "standard_deviation_of_their_initial_state_shifts_in_PBEsol_eV": 0.23, "slope_of_the_layer's_initial_state_shifts_along_z_in_PBEsol_eV_per_nm": -0.23, "part of the line that is screening by the other layers, in the continuum model, eV": 0.06}, {"line": "O 1s", "layer": "amorphous Hf₀.₅Zr₀.₅O₂", "inner_atoms": 40, "of_which_a_hole_counts_in_the_mean": 3, "shift_eV": "the zero", "O 1s binding energy from the valence edge of amorphous Hf₀.₅Zr₀.₅O₂, eV": {"HSE06": 527.39, "r²SCAN": 528.1, "PBEsol": 528.52}, "standard_deviation_of_their_initial_state_shifts_in_PBEsol_eV": 0.25, "slope_of_the_layer's_initial_state_shifts_along_z_in_PBEsol_eV_per_nm": -0.23, "part of the line that is screening by the other layers, in the continuum model, eV": 0.05}, {"line": "Si 2p", "layer": "amorphous SiO₂", "inner_atoms": 16, "of_which_a_hole_counts_in_the_mean": 3, "shift_eV": "the zero", "Si 2p binding energy from the valence edge of amorphous Hf₀.₅Zr₀.₅O₂, eV": {"HSE06": 100.14, "r²SCAN": 100.86, "PBEsol": 100.94}, "standard_deviation_of_their_initial_state_shifts_in_PBEsol_eV": 0.19, "slope_of_the_layer's_initial_state_shifts_along_z_in_PBEsol_eV_per_nm": -0.12, "part of the line that is screening by the other layers, in the continuum model, eV": -0.11}, {"line": "O 1s", "layer": "amorphous SiO₂", "inner_atoms": 34, "of_which_a_hole_counts_in_the_mean": 3, "shift_eV": {"HSE06": 1.87, "r²SCAN": 1.94, "PBEsol": 1.84}, "O 1s binding energy from the valence edge of amorphous Hf₀.₅Zr₀.₅O₂, eV": {"HSE06": 529.26, "r²SCAN": 530.05, "PBEsol": 530.36}, "standard_deviation_of_their_initial_state_shifts_in_PBEsol_eV": 0.18, "slope_of_the_layer's_initial_state_shifts_along_z_in_PBEsol_eV_per_nm": -0.12, "part of the line that is screening by the other layers, in the continuum model, eV": -0.1}], "the_same_atoms_in_the_clean_stack": [{"atom": "O72", "place": "0.7 Å into the amorphous SiO₂ from interface 1", "bonds_angstrom": {"Si126": 1.612, "Hf24": 1.958}, "bond_angles_degrees": [134], "iao_charge": -0.85, "O 1s shift, eV": {"HSE06": 0.23, "r²SCAN": 0.31, "PBEsol": 0.25}, "parts_of_PBEsol's_shift_eV": {"initial_state": -0.55, "final_state": 0.8}}, {"atom": "Hf10", "place": "1.7 Å into the amorphous Hf₀.₅Zr₀.₅O₂ from interface 1", "bonds_angstrom": {"O179": 1.927, "O177": 2.048, "O215": 2.062, "O91": 2.073, "O195": 2.186, "O220": 2.659}, "iao_charge": 1.59, "Hf 4f shift, eV": {"HSE06": 0.05, "r²SCAN": 0.04, "PBEsol": 0.06}, "parts_of_PBEsol's_shift_eV": {"initial_state": -0.12, "final_state": 0.18}}, {"atom": "Si126", "place": "0.8 Å into the amorphous SiO₂ from interface 1", "bonds_angstrom": {"O161": 1.61, "O72": 1.612, "O192": 1.615, "O179": 1.626}, "iao_charge": 1.77, "Si 2p shift, eV": {"HSE06": -1.11, "r²SCAN": -1.1, "PBEsol": -1.06}, "parts_of_PBEsol's_shift_eV": {"initial_state": -0.61, "final_state": -0.45}}], "with_the_defect": [{"charge": "+1", "net_spin_moment_mu_B": 0, "Fermi levels at which our DFT code's HSE06 has it lowest of the charges that stayed at the defect, in eV over the valence edge of amorphous Hf₀.₅Zr₀.₅O₂ where that layer comes nearest, in a gap of 5.31 eV": [0.0, 3.61], "place": "1.7 Å into the amorphous SiO₂ from interface 1", "new_bonds_angstrom": {"O72–H226": 0.97}, "atoms_with_a_hole": [{"atom": "O72", "which": "bonded to the added H", "place": "0.9 Å into the amorphous SiO₂ from interface 1", "bonds_angstrom": {"H226": 0.968, "Si126": 1.704, "Hf24": 2.213}, "bond_angles_degrees": [117, 119, 123], "iao_charge": -0.79, "O 1s shift, eV": {"HSE06": 3.63, "r²SCAN": 3.65, "PBEsol": 3.38}, "parts_of_PBEsol's_shift_eV": {"initial_state": 1.85, "final_state": 1.53}, "change_eV": {"HSE06": 3.4, "r²SCAN": 3.34, "PBEsol": 3.13}, "parts_of_PBEsol's_change_eV": {"initial_state": 2.4, "final_state": 0.73}, "size_check_eV": 0.02}, {"atom": "Hf10", "which": "4.6 Å from the defect's centre", "place": "1.7 Å into the amorphous Hf₀.₅Zr₀.₅O₂ from interface 1", "bonds_angstrom": {"O179": 1.955, "O177": 2.037, "O215": 2.049, "O91": 2.057, "O195": 2.215, "O220": 2.622}, "iao_charge": 1.61, "Hf 4f shift, eV": {"HSE06": 0.37, "r²SCAN": 0.35, "PBEsol": 0.33}, "parts_of_PBEsol's_shift_eV": {"initial_state": 0.18, "final_state": 0.15}, "change_eV": {"HSE06": 0.32, "r²SCAN": 0.3, "PBEsol": 0.28}, "parts_of_PBEsol's_change_eV": {"initial_state": 0.3, "final_state": -0.02}, "size_check_eV": 0.02}, {"atom": "Si126", "which": "2.3 Å from the defect's centre", "place": "0.9 Å into the amorphous SiO₂ from interface 1", "bonds_angstrom": {"O161": 1.584, "O192": 1.596, "O179": 1.601, "O72": 1.704}, "iao_charge": 1.79, "Si 2p shift, eV": {"HSE06": -0.03, "r²SCAN": -0.07, "PBEsol": -0.1}, "parts_of_PBEsol's_shift_eV": {"initial_state": 0.29, "final_state": -0.39}, "change_eV": {"HSE06": 1.08, "r²SCAN": 1.03, "PBEsol": 0.96}, "parts_of_PBEsol's_change_eV": {"initial_state": 0.9, "final_state": 0.06}, "size_check_eV": 0.03}], "near_atoms_angstrom": {"H226": [0.0, 0.0, 0.0], "O72": [0.39, -0.27, -0.85], "Si126": [2.04, -0.7, -0.85], "O52": [-0.08, 0.54, 2.26], "O197": [-2.18, 0.16, 0.92], "O192": [2.44, -1.01, 0.67], "O49": [0.03, 2.71, 0.67], "Hf24": [-0.86, -0.24, -2.67], "Si140": [0.57, 2.03, 2.05], "Si151": [-1.64, 0.08, 2.44], "O162": [-2.64, -0.04, -1.62], "O58": [0.16, -3.17, -0.5], "O179": [2.79, 0.55, -1.49], "Si154": [-3.2, -0.51, -0.14], "O90": [2.18, 1.92, 1.82], "O161": [2.15, -1.96, -1.81], "O222": [-1.07, 1.74, -2.91], "Hf10": [2.94, 1.01, -3.39]}, "PBEsol's initial-state changes of the near atoms' lines, with no hole, eV": {"O72 1s": 2.4, "Si126 2p": 0.9, "O52 1s": 0.62, "O197 1s": 0.54, "O192 1s": 0.65, "O49 1s": 0.36, "Hf24 4f": 0.63, "Si140 2p": 0.37, "Si151 2p": 0.47, "O162 1s": 0.22, "O58 1s": 0.22, "O179 1s": 0.44, "Si154 2p": 0.29, "O90 1s": 0.33, "O161 1s": 0.46, "O222 1s": 0.26}}, {"charge": "−1", "net_spin_moment_mu_B": 0, "Fermi levels at which our DFT code's HSE06 has it lowest of the charges that stayed at the defect, in eV over the valence edge of amorphous Hf₀.₅Zr₀.₅O₂ where that layer comes nearest, in a gap of 5.31 eV": [3.62, 5.31], "place": "0.5 Å into the amorphous SiO₂ from interface 1", "new_bonds_angstrom": {"Zr3–O210": 2.27, "Hf6–O79": 2.42, "Hf10–O72": 2.27, "Hf10–H226": 1.8, "Zr23–O215": 2.07, "Hf24–O77": 2.49, "Hf28–O89": 2.33, "Hf36–O179": 2.13}, "broken_bonds_angstrom": {"Zr3–O109": 2.92, "Hf10–O215": 3.98, "Hf10–O220": 3.39, "Zr35–O43": 3.15, "Hf36–O162": 3.43}, "atoms_with_a_hole": [{"atom": "O72", "which": "2.6 Å from the defect's centre", "place": "0.2 Å into the amorphous SiO₂ from interface 1", "bonds_angstrom": {"Si126": 1.635, "Hf24": 2.145, "Hf10": 2.274}, "bond_angles_degrees": [95, 107, 138], "iao_charge": -0.87, "O 1s shift, eV": {"HSE06": 0.88, "r²SCAN": 0.92, "PBEsol": 0.85}, "parts_of_PBEsol's_shift_eV": {"initial_state": 0.1, "final_state": 0.75}, "change_eV": {"HSE06": 0.65, "r²SCAN": 0.61, "PBEsol": 0.6}, "parts_of_PBEsol's_change_eV": {"initial_state": 0.65, "final_state": -0.05}}, {"atom": "Hf10", "which": "bonded to the added H", "place": "1.0 Å into the amorphous Hf₀.₅Zr₀.₅O₂ from interface 1", "bonds_angstrom": {"H226": 1.804, "O91": 2.037, "O177": 2.061, "O195": 2.119, "O179": 2.19, "O72": 2.274}, "iao_charge": 1.45, "Hf 4f shift, eV": {"HSE06": -0.29, "r²SCAN": -0.25, "PBEsol": -0.21}, "parts_of_PBEsol's_shift_eV": {"initial_state": -0.34, "final_state": 0.13}, "change_eV": {"HSE06": -0.34, "r²SCAN": -0.3, "PBEsol": -0.27}, "parts_of_PBEsol's_change_eV": {"initial_state": -0.22, "final_state": -0.05}}, {"atom": "Si126", "which": "3.3 Å from the defect's centre", "place": "0.7 Å into the amorphous SiO₂ from interface 1", "bonds_angstrom": {"O161": 1.576, "O192": 1.61, "O72": 1.635, "O179": 1.65}, "iao_charge": 1.76, "Si 2p shift, eV": {"HSE06": -0.71, "r²SCAN": -0.72, "PBEsol": -0.69}, "parts_of_PBEsol's_shift_eV": {"initial_state": -0.26, "final_state": -0.43}, "change_eV": {"HSE06": 0.4, "r²SCAN": 0.38, "PBEsol": 0.36}, "parts_of_PBEsol's_change_eV": {"initial_state": 0.35, "final_state": 0.01}}], "near_atoms_angstrom": {"H226": [0.0, 0.0, 0.0], "Hf10": [0.51, -0.95, -1.45], "O61": [0.66, 1.7, 1.81], "O72": [-0.77, -2.44, -0.31], "O91": [-0.27, 0.58, -2.55], "O49": [-2.06, 0.27, 1.88], "Si122": [1.22, 0.42, 2.6], "O88": [2.37, -0.25, 1.67], "O71": [1.98, 2.08, -0.56], "O179": [1.73, -2.36, -0.31], "Si131": [1.36, 2.72, 0.77], "O177": [2.47, -0.52, -1.92], "O90": [0.01, -0.52, 3.15], "Si126": [0.5, -3.29, 0.27], "O195": [-0.77, -1.94, -2.81], "O222": [-2.9, -0.79, -1.92], "Si125": [-2.82, 1.67, 1.57]}, "PBEsol's initial-state changes of the near atoms' lines, with no hole, eV": {"Hf10 4f": -0.22, "O61 1s": -0.3, "O72 1s": 0.65, "O91 1s": -0.04, "O49 1s": -0.2, "Si122 2p": -0.31, "O88 1s": -0.13, "O71 1s": -0.23, "O179 1s": 0.61, "Si131 2p": -0.31, "O177 1s": -0.19, "O90 1s": -0.19, "Si126 2p": 0.35, "O195 1s": 0.08, "O222 1s": -0.08, "Si125 2p": -0.07}}], "agreement_of_the_functionals_on_the_changes": {"margin": 0.1, "all methods": {"on_each_atom's_sign": {"agree": 6, "disagree": 0}, "on_each_pair's_order": {"agree": 14, "disagree": 0, "too_close_to_tell": 1}}, "r²SCAN against HSE06": {"on_each_atom's_sign": {"agree": 6, "disagree": 0}, "on_each_pair's_order": {"agree": 14, "disagree": 0, "too_close_to_tell": 1}, "mean_difference": -0.025, "mean_absolute_difference_as_percent_of_the_mean_size": 3.7, "mean_absolute_difference_in_changes_between_atoms_as_percent_of_their_mean_size": 2.9}, "PBEsol against HSE06": {"on_each_atom's_sign": {"agree": 6, "disagree": 0}, "on_each_pair's_order": {"agree": 14, "disagree": 0, "too_close_to_tell": 1}, "mean_difference": -0.075, "mean_absolute_difference_as_percent_of_the_mean_size": 9.5, "mean_absolute_difference_in_changes_between_atoms_as_percent_of_their_mean_size": 9.2}}, "median minutes for one hole on 32 CPUs, with each functional starting from the last one's orbitals": {"PBEsol": 4.8, "r²SCAN": 4.7, "HSE06": 25.9}, "run_times": ["single points of the ground state in VASP, in PBEsol, then r²SCAN, then HSE06, 3 runs (225 to 226 atoms): 2,002 to 3,422 s each on 32 vCPUs (AMD EPYC, Intel Xeon).", "single points with a core hole in VASP, in PBEsol, then r²SCAN, then HSE06, 21 runs (225 to 226 atoms): 1,465 to 3,294 s each on 32 vCPUs (AMD EPYC, Intel Xeon)."]}